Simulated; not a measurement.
{"formula": "Y7FeI12", "space_group": "R-3", "property": "electric field gradients and quadrupole couplings", "method": {"name": "r²SCAN+rVV10", "program": "dft", "known_error": "In our tests on 74 crystals, none a known magnet or with a U, 83 quadrupole couplings lay typically 10% from the measured ones, but small ones can be far off, and in four salts with nearly degenerate d orbitals Fe's Mössbauer splittings were mostly 1.6 to 3 times too large."}, "notes": ["The gradients are for atoms at rest. Vzz is the tensor's principal value of largest size. A coupling is the size of eQVzz/h, for the isotope's tabulated quadrupole moment Q (Stone, IAEA, INDC(NDS)-0833, 2021). A site's number counts its element's sites in the structure's order.", "Spin–orbit coupling is left out, which can move the gradients at and beside I. In our tests it moved some heavy elements' by next to nothing, and Bi's in Bi₂Se₃ by over half.", "The remaining notes are on the crystal's structure and ground state.", "Without a U, the gap in r²SCAN+rVV10 of a compound with moments on an open d shell can be several times too narrow.", "r²SCAN+rVV10 can choose the wrong magnetic order, or give one to a crystal that really has none."], "caution": "Some of these results are doubtful; see the notes after them.", "structure": {"cell": {"a": 15.367, "c": 10.674}, "sites": [["Y", "3a", 0, 0, 0], ["Y", "18f", 0.0435, 0.1569, 0.363], ["Fe", "3b", 0, 0, 0.5], ["I", "18f", 0.0165, 0.5871, 0.161], ["I", "18f", 0.0509, 0.1814, 0.8384]], "relaxed_in": "r²SCAN+rVV10", "starting_structure": "a calculated one from the Materials Project"}, "values": {"sites": {"Y1": {"Vzz_1e21_V_per_m2": 0.83, "asymmetry": 0.71}, "Y2": {"Vzz_1e21_V_per_m2": -6.93, "asymmetry": 0.4}, "Fe": {"Vzz_1e21_V_per_m2": 9.42, "asymmetry": 0.06}, "I1": {"Vzz_1e21_V_per_m2": 16.6, "asymmetry": 0.97, "isotope": "127I", "quadrupole_coupling_size_MHz": 276, "highest_NQR_line_MHz": 73.4}, "I2": {"Vzz_1e21_V_per_m2": -7.68, "asymmetry": 0.6, "isotope": "127I", "quadrupole_coupling_size_MHz": 128, "highest_NQR_line_MHz": 36.1}}}, "ground_state": {"method": "r²SCAN+rVV10", "program": "dft", "energy_above_hull_meV_per_atom": 0, "magnetic_order": "ferrimagnetic", "kind_of_order_is_decided_in_this_method": false}, "notes_on_the_results": {"notes": ["By Löwdin's projections, I1's p orbital along the axis of Vzz holds 1.71 electrons, and the two across it 1.83 each on average; I2's p orbital along the axis of Vzz holds 1.79 electrons, and the two across it 1.74 each on average. These counts move charge from anions to cations, so they compare only between sites with like neighbours, and to about 0.03 electron. In our tests an imbalance of under 0.2 electron followed the gradient poorly.", "The gradients are those of the magnetic state, whose order, uneven filling of the orbitals or slight distortion can give a site a gradient or an asymmetry that the structure's symmetry forbids. Where it makes a site's atoms differ, the largest is given. Vzz runs from ±15.9 to 16.6 at I1, from ±6.10 to 7.68 at I2 and from −6.93 to −2.59 at Y2. An NQR line leaves out the hyperfine field of that order, which would split it.", "Where the asymmetry is near 1, Vzz's sign and axis say little.", "The remaining notes are on the crystal's structure and ground state.", "The magnetic order is undecided, since the lowest states are too close to rank with confidence.", "The gap depends on the order: in r²SCAN+rVV10 and on the same k-points, another state, with opposed spins and no net moment, has a gap that is 0.08 eV wider.", "A distortion to a lower symmetry strains the crystal by up to 0.4% and shifts atoms by up to 0.08 Å, which is averaged out in the structure that is given.", "The ground state's band edges weren't searched for again with spin–orbit coupling, so its gap with that may be too wide."]}, "run_times": {"this_property": ["r²SCAN+rVV10 single point with electric field gradients (40 atoms, 80 k-points, spin-polarised): 15 min on 32 vCPUs (AMD EPYC).", "r²SCAN+rVV10 single point (40 atoms, 80 k-points, spin-polarised): 15 min on 32 vCPUs (AMD EPYC).", "Together these used 16 vCPU-hours."]}}